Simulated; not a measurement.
{"formula": "RaLaCuTe3", "space_group": "Cmcm", "property": "relaxed structure and formation energy", "method": {"name": "r²SCAN+rVV10", "program": "dft", "known_error": "On compounds with a large volume per atom in our tests, it missed measured formation enthalpies by 0.06 eV per atom and volumes by 1.7% on average."}, "notes": ["A learned potential took the relaxation's first steps, and DFT finished it. No distortion of lower symmetry was looked for, except any that an order of spins or orbitals brings, so the crystal may be unstable against one.", "The values with spin–orbit coupling rest on a further run, with no atom moved. All the others leave it out.", "The hull is built from a list of measured and predicted phases of these elements, in the same method. Most of those were relaxed by a learned potential and then loosely by DFT, which in a few left the potential's cell as it was.", "In our tests the cohesive energies of 22 transition metals missed by 0.4 eV per atom on average, and a compound carries its elements' errors in proportion.", "A label such as Te1 counts that element's sites, in the structure's order.", "The formation energy is relative to bcc Ra, double hcp La, fcc Cu and trigonal Te.", "Nearly all the compounds of Ra from which the hull is built are copies of like elements' compounds, so a missing competing phase is likelier than usual.", "Radium has no stable isotope, so this crystal is radioactive.", "r²SCAN+rVV10 puts Cu's and Ag's filled d levels too high, so such a compound's gap is typically 0.6 to 1.1 eV too narrow, and can close.", "With spin–orbit coupling a gap in r²SCAN+rVV10 is usually too narrow, so it needn't be nearer the real one than the gap without."], "values": {"formation_energy_eV_per_atom": -1.496, "energy_above_hull_meV_per_atom": 0, "cohesive_energy_eV_per_atom": 4.42, "band_gap_eV": 1.06, "gap_is_direct": false, "least_direct_gap_eV": 1.34, "density_g_per_cm3": 6.58, "volume_Å3_per_atom": 34.14, "magnetic_order": "none", "formation_energy_with_spin_orbit_eV_per_atom": -1.488, "band_gap_with_spin_orbit_eV": 0.88, "least_direct_gap_with_spin_orbit_eV": 1.19, "dimensions_of_bonding": 3, "is_polar": false, "nearest_neighbours_Å": {"Cu–Te": 2.66, "La–Te": 3.13, "Ra–Te": 3.55}, "neighbours": {"Ra": "8 Te (2 at 3.55, 4 at 3.59 and 2 at 4.12 Å) and 2 Cu at 4.01 Å [1 more Te at 4.82 Å]", "La": "6 Te (2 at 3.13 and 4 at 3.21 Å) [LaTe₆ octahedron]", "Cu": "4 Te (2 at 2.66 and 2 at 2.74 Å) [CuTe₄ tetrahedron]", "Te1": "2 Cu at 2.74 Å (113° apart), 2 La at 3.13 Å and 2 Ra at 3.55 Å", "Te2": "1 Cu at 2.66 Å, 2 La at 3.21 Å and 3 Ra (2 at 3.59 and 1 at 4.12 Å)"}, "shortest_distances_of_other_pairs_Å": {"La–Cu": 3.79}, "lowest_mixture_of_other_formulas": [{"formula": "LaTe2", "space_group": "P4bm", "share_of_atoms": 0.5, "formation_energy_eV_per_atom": -1.642, "structure_is_from": "the Materials Project"}, {"formula": "RaTe", "space_group": "Fm-3m", "share_of_atoms": 0.333, "formation_energy_eV_per_atom": -1.994, "structure_is_by_analogy": true}, {"formula": "Cu", "share_of_atoms": 0.167}], "energy_above_that_mixture_meV_per_atom": -10}, "structure": {"cell": {"a": 4.568, "b": 15.076, "c": 11.898}, "sites": [["Ra", "4c", 0, 0.2546, 0.25], ["La", "4a", 0, 0, 0], ["Cu", "4c", 0, 0.5356, 0.25], ["Te", "4c", 0, 0.9351, 0.25], ["Te", "8f", 0, 0.3608, 0.5694]], "relaxed_in": "r²SCAN+rVV10", "before_relaxation": {"source": "a guess, made by putting other elements into another crystal's structure, with its cell estimated from like compounds, by learned potentials and a fit to DFT's volumes", "space_group": "Cmcm", "cell": {"a": 4.623, "b": 15.171, "c": 11.941}, "sites": [["Ra", "4c", 0, 0.2554, 0.25], ["La", "4a", 0, 0, 0], ["Cu", "4c", 0, 0.5361, 0.25], ["Te", "4c", 0, 0.9414, 0.25], ["Te", "8f", 0, 0.3625, 0.5673]]}}, "notes_on_the_results": {"notes": ["Through its 8 Te, Ra shares faces with 2 Ra, edges with 4 Ra, 6 La and 3 Cu, and corners with 4 La and 4 Cu. Through its 6 Te, La shares edges with 6 Ra, 2 La and 4 Cu, and corners with 4 Ra and 2 La (La–Te–La 144°). Through its 4 Te, Cu shares edges with 3 Ra and 4 La, and corners with 4 Ra and 2 Cu (Cu–Te–Cu 113°).", "Another structure of this formula, one built by analogy with a form of BaLaCuTe₃, in space group Pnma, is level with the crystal, and has nearly the same volume.", "The relaxed crystal is itself among the listed phases, one built by analogy with a form of BaPrCuTe₃.", "No moments survive from a start with parallel spins.", "The band gap is indirect, from Γ to the zone-boundary point k = (0, 1, 0). The least direct gap lies at the zone-boundary point k = (0, 1, 0). Here k is in the reciprocal axes of the conventional cell."]}, "run_times": {"relaxation_and_ground_state": ["The learned potential PET-MAD, first guess at the structure, which DFT may not use (12 atoms): 12 s on 4 vCPUs (AMD EPYC).", "r²SCAN+rVV10 single point, 3 runs (12 atoms): from 44 s (20 k-points) to 1.8 min (24 k-points, spin-polarised) on 4 vCPUs (Intel Xeon), summing to 4.0 min.", "r²SCAN+rVV10 relaxation (12 atoms, 24 k-points, 6 steps): 4.1 min on 4 vCPUs (Intel Xeon).", "r²SCAN+rVV10 single point with band energies (12 atoms, 24 k-points, bands at 49 k-points): 29 s on 16 vCPUs (Intel Xeon).", "r²SCAN+rVV10 single point with band energies (12 atoms, 24 k-points, bands at 8 k-points): 58 s on 4 vCPUs (Intel Xeon).", "r²SCAN+rVV10+SOC single point with band energies, 2 runs (12 atoms, 20 k-points): 1.9 min (bands at 10 k-points) and 14 min (with a search for the band edges over many further k-points) on 16 vCPUs (Intel Xeon).", "Together these used 4.9 vCPU-hours."]}}